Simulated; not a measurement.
{"material": "amorphous SiO₂/largely crystalline HfO₂ with an oxide layer of 75% Mo and 25% Ti", "family": "dipole layers between amorphous silica and largely crystalline hafnia", "design": {"dopant": "Mo", "codopant": "Ti", "share": 25}, "added_cations_1e14_per_cm2": {"Mo": 5.44, "Ti": 1.81}, "method": "Learned potentials made this structure. NEP89 quenched the two films, and PET-MAD relaxed them, and then, with every mass set to 25 u, melted the middle of the stack at 5000 K, held it at 3200 K for 4.5 ps, cooled it to 1400 K in 9 ps and then to 100 K, and relaxed it. r²SCAN at 500 eV (PAW, Γ point, dipole correction) then relaxed it for up to 12 steps, towards 0.12 eV/Å. Atoms tagged 0 stayed where the potentials put them, and those tagged 2 moved as one body. The undoped stacks' and crystalline oxides' values were calculated beforehand in the DFT code, with the same PAW files. A threshold shift is the vacuum step of a blank, which is the same stack with a layer of HfO₂, less this stack's.", "check_against_measurements": "This method missed its check: for six elements, differences between mean shifts were 0.32 V off, where 0.25 was allowed and predicting no change gives 0.44. That supports a large change's direction, and not its size. The other quantities are unchecked. No measured shift was compared for Mo. Measured with Ti alone, in other stacks: about +0.25 V for 1 nm of its oxide (Maeng et al., Applied Physics Letters 96, 082905, 2010).", "limits": "There is no silicon channel, gate metal or fixed charge, and the layer was put at the interface by hand. The potentials have no explicit long-range electrostatics. PET-MAD's energies favour large dipoles more than r²SCAN's do, so it probably exaggerates differences between layers. The slab's free faces can set its gap. The melt's height is fixed by an assumed volume for each oxide, which the added thickness mostly repeats.", "note": "This is one small glass. Its step scatters from glass to glass by 0.6 to 1.2 V, depending on the layer, so only the mean of many is a prediction. A state's shares are as the DFT code divides it among the atoms, and another division would give other shares.", "zero_of_the_shifts": "The blank only adds HfO₂ to HfO₂, which should shift nothing, yet its vacuum step lies 0.26 ± 0.05 V from that of the stack with no layer, for an unknown cause. So the zero of these shifts is unsure by about that much, and those from the blank were mostly more negative than the measured ones.", "threshold_shift_of_all_cells_V": {"mean": -0.298, "standard_error": 0.073, "cells": 119, "mean_from_the_stack_with_no_layer": -0.015}, "left_out_of_the_mean_because": "the gap was under 0.2 eV", "r2SCAN": {"vacuum_step_hafnia_less_silica_eV": -3.616, "slab_gap_eV": 0.042, "highest_filled_state_shares": {"O": 0.94, "Si": 0.05, "Hf": 0.0, "Mo": 0.0, "Ti": 0.0}, "lowest_empty_state_shares": {"O": 0.37, "Si": 0.0, "Hf": 0.05, "Mo": 0.55, "Ti": 0.03}, "threshold_shift_V": 2.265, "largest_force_left_eV_per_angstrom": 0.107, "dopants": {"Mo": {"effective_coordination_number": 4.03, "oxygen_bond_angstrom": 1.789, "share_of_its_oxygens_on_Si": 0.08, "share_of_its_oxygens_on_Hf": 0.62}, "Ti": {"effective_coordination_number": 4.1, "oxygen_bond_angstrom": 1.848, "share_of_its_oxygens_on_Si": 0.11, "share_of_its_oxygens_on_Hf": 0.67}}, "Si_O_Si_bridges": 46, "oxygens_on_one_Si": 4, "O_O_bonds": 0}, "structure_from_the_learned_potentials": {"cell_angstrom": [10.5, 10.5, 30.0], "elements": "O O O O Si O O Si O Si O Si O O O O O Si Si O O Si Si Si O Si O O O Si O O O Si Si O O O Si O Si O O Si O Si O O Si O O O O O Si O O O O O O Si O Si Si O O O Si O O Si O O Hf O O O O O Hf O Hf Hf O O O Hf Hf O Hf Hf O O Hf Hf O O O O O O O O O Hf O O Hf Hf O O O O O O O Hf O O O Hf Hf Hf O Hf Hf O O O Hf O O O Hf O O O Hf O Hf O Hf O Mo O O Mo O O O O O Ti O O Mo O Ti O O Mo Mo O O O O O Mo O O O O O", "tags": "111010101100111010101010011111110101000001110000000000011001110011110001112212122212112122222111111122121221212212112121112111222212211221112122111111111111111111111111111111", "positions_angstrom": [[2.86, 5.401, 11.312], [7.766, 8.375, 9.562], [9.699, 2.387, 11.93], [5.884, 2.443, 5.417], [0.644, 1.999, 11.357], [0.564, 1.267, 5.332], [7.193, 1.902, 11.982], [8.22, 1.629, 8.217], [8.742, 6.016, 9.33], [4.061, 5.102, 10.272], [4.979, 0.571, 7.182], [3.121, 4.092, 7.599], [6.811, 9.653, 11.781], [0.737, 9.281, 9.771], [3.564, 7.62, 13.209], [8.508, 2.124, 5.177], [9.323, 9.523, 11.509], [9.2, 8.319, 5.794], [1.474, 8.032, 8.949], [8.0, 7.351, 5.188], [5.664, 1.207, 9.544], [5.835, 0.018, 8.435], [8.002, 8.637, 11.161], [1.862, 1.843, 8.694], [3.276, 1.653, 5.548], [4.409, 7.722, 9.01], [8.408, 2.14, 9.71], [3.265, 4.948, 8.904], [10.463, 5.328, 11.425], [1.445, 4.848, 11.885], [8.085, 4.36, 11.243], [0.892, 6.633, 9.358], [7.012, 6.582, 7.465], [8.941, 5.732, 10.921], [3.934, 6.487, 6.086], [3.002, 8.266, 9.538], [9.583, 1.3, 7.414], [5.411, 6.386, 5.392], [4.66, 1.943, 6.366], [0.157, 7.94, 5.145], [6.974, 6.236, 5.864], [1.018, 0.491, 11.846], [3.139, 1.786, 9.716], [8.307, 2.744, 11.198], [1.915, 0.639, 7.602], [9.534, 1.0, 5.81], [1.792, 3.168, 7.731], [2.84, 7.321, 5.227], [8.152, 7.243, 8.425], [7.395, 0.229, 8.029], [2.162, 9.77, 5.341], [4.149, 7.168, 7.528], [7.429, 4.682, 5.545], [3.195, 5.057, 6.312], [1.643, 8.293, 5.724], [4.773, 1.15, 11.841], [4.94, 6.485, 10.01], [9.048, 9.944, 5.543], [7.467, 2.858, 7.459], [8.332, 7.084, 11.693], [4.795, 3.65, 10.605], [6.262, 0.629, 12.365], [4.41, 3.12, 7.456], [1.981, 0.748, 5.957], [4.573, 2.004, 10.443], [0.629, 1.929, 9.732], [5.378, 9.039, 8.882], [1.589, 3.224, 11.888], [7.337, 3.072, 5.851], [9.196, 7.953, 7.397], [1.437, 8.235, 7.321], [0.427, 9.563, 11.318], [1.839, 7.807, 19.201], [0.389, 8.467, 21.239], [2.119, 0.546, 24.427], [0.366, 6.945, 24.852], [9.102, 1.666, 19.63], [2.122, 9.793, 22.843], [7.308, 8.91, 21.153], [5.62, 9.8, 22.84], [9.118, 0.547, 24.425], [5.619, 7.273, 23.04], [8.65, 10.339, 20.815], [5.619, 0.55, 24.424], [7.403, 3.72, 21.225], [10.144, 6.679, 14.374], [5.619, 2.023, 23.034], [7.034, 2.063, 18.911], [7.37, 8.387, 23.323], [7.37, 4.504, 24.797], [5.619, 5.799, 24.428], [0.37, 3.132, 23.325], [3.87, 4.504, 24.8], [6.919, 1.913, 16.896], [10.313, 7.527, 19.477], [10.43, 0.872, 18.43], [8.258, 3.928, 18.786], [0.43, 5.803, 20.561], [2.441, 3.113, 16.104], [8.758, 6.182, 19.774], [0.369, 4.502, 24.797], [9.12, 7.268, 23.031], [9.773, 9.492, 19.223], [7.372, 6.947, 24.85], [3.752, 6.338, 18.373], [7.37, 3.137, 23.323], [2.119, 7.265, 23.037], [8.005, 7.772, 17.922], [3.868, 8.385, 23.327], [9.256, 4.36, 20.581], [7.369, 9.755, 24.798], [0.368, 9.752, 24.794], [6.97, 1.013, 20.894], [2.119, 2.015, 23.036], [0.598, 3.29, 21.144], [5.591, 3.36, 19.154], [3.867, 6.945, 24.855], [5.488, 4.433, 20.749], [9.12, 2.018, 23.036], [5.241, 8.778, 19.017], [3.722, 3.324, 21.257], [2.173, 5.003, 20.84], [3.868, 3.136, 23.325], [2.329, 7.054, 17.136], [3.938, 5.9, 21.018], [2.134, 9.407, 20.618], [2.119, 5.796, 24.429], [5.618, 4.551, 22.842], [3.868, 1.696, 24.851], [3.87, 9.754, 24.8], [2.302, 2.017, 20.381], [7.368, 1.697, 24.849], [9.117, 9.796, 22.84], [0.883, 0.552, 20.452], [5.492, 10.103, 20.651], [9.12, 4.545, 22.839], [0.369, 1.694, 24.855], [5.123, 3.188, 15.146], [7.491, 5.683, 18.2], [1.788, 1.727, 18.422], [9.119, 5.798, 24.423], [5.963, 5.376, 16.894], [0.37, 8.382, 23.322], [2.121, 4.544, 22.844], [7.878, 9.482, 17.289], [4.194, 0.767, 16.351], [6.114, 6.107, 19.723], [4.264, 10.021, 17.662], [7.503, 10.333, 18.824], [5.233, 0.722, 18.838], [1.238, 5.271, 17.346], [2.781, 10.043, 18.61], [5.696, 5.76, 14.136], [4.554, 7.139, 19.69], [6.332, 9.825, 16.531], [1.055, 8.428, 12.372], [1.474, 3.472, 17.426], [1.789, 7.916, 15.258], [5.776, 1.489, 15.568], [3.843, 8.507, 16.803], [3.401, 5.802, 15.734], [4.978, 5.005, 15.449], [1.957, 7.369, 13.569], [3.941, 8.504, 21.15], [0.167, 7.552, 17.286], [3.577, 0.54, 20.883], [8.466, 8.47, 15.488], [8.615, 5.643, 16.444], [9.488, 7.089, 15.874], [1.638, 5.558, 13.382], [9.306, 0.036, 16.873], [2.352, 3.87, 19.208], [6.202, 0.653, 14.004], [10.37, 2.683, 17.239]]}, "structure_after_r2SCAN": {"cell_angstrom": [10.5, 10.5, 30.0], "elements": "O O O O Si O O Si O Si O Si O O O O O Si Si O O Si Si Si O Si O O O Si O O O Si Si O O O Si O Si O O Si O Si O O Si O O O O O Si O O O O O O Si O Si Si O O O Si O O Si O O Hf O O O O O Hf O Hf Hf O O O Hf Hf O Hf Hf O O Hf Hf O O O O O O O O O Hf O O Hf Hf O O O O O O O Hf O O O Hf Hf Hf O Hf Hf O O O Hf O O O Hf O O O Hf O Hf O Hf O Mo O O Mo O O O O O Ti O O Mo O Ti O O Mo Mo O O O O O Mo O O O O O", "tags": "111010101100111010101010011111110101000001110000000000011001110011110001112212122212112122222111111122121221212212112121112111222212211221112122111111111111111111111111111111", "positions_angstrom": [[2.849, 5.423, 11.307], [7.755, 8.368, 9.542], [9.672, 2.422, 11.941], [5.884, 2.443, 5.417], [0.62, 2.047, 11.364], [0.564, 1.267, 5.332], [7.187, 1.845, 12.043], [8.22, 1.629, 8.217], [8.652, 5.961, 9.3], [4.052, 5.111, 10.258], [4.979, 0.571, 7.182], [3.121, 4.092, 7.599], [6.819, 9.614, 11.73], [0.878, 9.561, 9.719], [3.437, 7.704, 13.598], [8.508, 2.124, 5.177], [9.341, 9.51, 11.43], [9.2, 8.319, 5.794], [1.425, 8.155, 8.965], [8.0, 7.351, 5.188], [5.673, 1.219, 9.541], [5.835, 0.018, 8.435], [8.024, 8.609, 11.121], [1.862, 1.843, 8.694], [3.276, 1.653, 5.548], [4.39, 7.726, 9.005], [8.381, 2.108, 9.732], [3.214, 4.948, 8.915], [10.407, 5.207, 11.296], [1.4, 4.867, 11.782], [8.011, 4.338, 11.254], [0.626, 6.967, 9.582], [7.012, 6.582, 7.465], [8.893, 5.692, 10.872], [3.934, 6.487, 6.086], [2.977, 8.228, 9.545], [9.583, 1.3, 7.414], [5.411, 6.386, 5.392], [4.66, 1.943, 6.366], [0.157, 7.94, 5.145], [6.974, 6.236, 5.864], [0.977, 0.554, 11.903], [3.132, 1.782, 9.713], [8.266, 2.727, 11.214], [1.915, 0.639, 7.602], [9.534, 1.0, 5.81], [1.792, 3.168, 7.731], [2.84, 7.321, 5.227], [8.152, 7.243, 8.425], [7.395, 0.229, 8.029], [2.162, 9.77, 5.341], [4.149, 7.168, 7.528], [7.429, 4.682, 5.545], [3.195, 5.057, 6.312], [1.643, 8.293, 5.724], [4.748, 1.132, 11.802], [4.931, 6.486, 10.003], [9.048, 9.944, 5.543], [7.467, 2.858, 7.459], [8.339, 7.062, 11.672], [4.773, 3.652, 10.602], [6.224, 0.564, 12.29], [4.41, 3.12, 7.456], [1.981, 0.748, 5.957], [4.564, 2.011, 10.414], [0.634, 1.984, 9.744], [5.356, 9.052, 8.899], [1.587, 3.252, 11.91], [7.337, 3.072, 5.851], [9.196, 7.953, 7.397], [1.437, 8.235, 7.321], [0.438, 9.658, 11.249], [1.211, 7.092, 19.206], [-0.354, 8.001, 21.088], [1.38, 0.057, 24.269], [-0.372, 6.455, 24.694], [8.416, 1.021, 19.391], [1.384, 9.303, 22.685], [6.576, 8.364, 20.997], [4.881, 9.311, 22.682], [8.38, 0.058, 24.267], [4.881, 6.784, 22.882], [7.961, 9.742, 20.583], [4.88, 0.06, 24.266], [6.674, 3.204, 21.089], [9.653, 5.947, 14.352], [4.88, 1.534, 22.876], [6.359, 1.497, 18.752], [6.632, 7.897, 23.165], [6.631, 4.015, 24.638], [4.88, 5.31, 24.27], [-0.368, 2.643, 23.167], [3.132, 4.014, 24.642], [6.251, 1.426, 16.753], [9.672, 6.954, 19.349], [9.789, 0.285, 18.207], [7.554, 3.358, 18.672], [-0.35, 5.304, 20.596], [1.82, 2.617, 15.984], [8.092, 5.643, 19.518], [-0.369, 4.013, 24.639], [8.381, 6.779, 22.873], [9.096, 8.885, 19.013], [6.634, 6.457, 24.692], [3.128, 5.784, 18.186], [6.632, 2.647, 23.165], [1.381, 6.776, 22.879], [7.144, 7.196, 17.661], [3.13, 7.895, 23.169], [8.527, 3.868, 20.447], [6.631, 9.265, 24.64], [-0.371, 9.263, 24.636], [6.279, 0.456, 20.698], [1.381, 1.526, 22.878], [-0.161, 2.77, 20.988], [4.886, 2.768, 19.035], [3.129, 6.456, 24.697], [4.771, 3.893, 20.576], [8.382, 1.529, 22.878], [4.502, 8.247, 18.883], [2.966, 2.838, 21.101], [1.446, 4.557, 20.681], [3.13, 2.646, 23.167], [1.697, 6.504, 16.947], [3.236, 5.391, 20.863], [1.436, 8.883, 20.443], [1.38, 5.306, 24.271], [4.88, 4.062, 22.684], [3.13, 1.206, 24.693], [3.132, 9.264, 24.642], [1.554, 1.524, 20.229], [6.63, 1.208, 24.691], [8.378, 9.307, 22.682], [0.179, 0.016, 20.257], [4.77, 9.584, 20.478], [8.382, 4.056, 22.681], [-0.369, 1.204, 24.697], [4.389, 2.582, 14.992], [6.794, 5.107, 17.981], [1.147, 1.209, 18.268], [8.38, 5.309, 24.265], [5.261, 4.714, 16.708], [-0.368, 7.892, 23.164], [1.383, 4.055, 22.686], [7.188, 8.917, 17.049], [3.512, 0.142, 16.129], [5.423, 5.536, 19.551], [3.534, 9.457, 17.476], [6.794, 9.728, 18.627], [4.502, 0.16, 18.644], [0.562, 4.734, 17.181], [1.975, 9.389, 18.367], [4.966, 5.135, 13.966], [3.872, 6.595, 19.522], [5.679, 9.346, 16.262], [1.064, 8.512, 12.317], [0.793, 2.937, 17.271], [1.164, 7.659, 15.23], [5.178, 0.928, 15.421], [3.295, 7.904, 16.642], [2.702, 5.269, 15.61], [4.246, 4.385, 15.276], [1.791, 7.417, 13.561], [3.235, 8.004, 21.016], [-0.472, 6.986, 17.199], [2.839, 0.025, 20.679], [7.925, 7.883, 15.301], [7.97, 5.054, 16.31], [8.9, 6.482, 15.745], [1.465, 5.658, 13.252], [8.631, -0.516, 16.7], [1.577, 3.393, 19.074], [6.014, 0.41, 13.925], [9.715, 2.103, 17.056]]}, "run_times": ["melt and quench of 2 cells with the learned potential PET-MAD, 64 runs (174 atoms): 2,381 to 6,620 s each on 4 vCPUs (AMD EPYC, Intel Xeon).", "r²SCAN relaxation, 127 runs (174 atoms): 99 to 1,526 s each on 16 vCPUs (AMD EPYC, Intel Xeon).", "HSE06 single point, 4 runs (174 atoms): 614 to 946 s each on 16 vCPUs (AMD EPYC, Intel Xeon)."]}